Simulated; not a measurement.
{"formula": "Sr2Pt3AgSb4", "space_group": "P-4m2", "property": "Bader charges", "method": {"name": "r²SCAN, with Bader's analysis of the density", "program": "our DFT code", "known_error": "In our tests on over 100 crystals, our DFT code's and VASP's mean charges of an element differed by 0.01 e in the median, and by about 0.3 e at most, in perchlorates, where our DFT code's match a calculation with all the electrons."}, "notes": ["Sites are numbered by element in the order of the structure's list, and are given only where an element's atoms differ by 0.05 e or more.", "A Bader charge is not an oxidation state: in a salt it's usually smaller, and in an alloy it also counts how the atoms share the space.", "Our own script averages the atoms' charges, and gives any maximum of the density on a bond between two like atoms of a non-metal or metalloid to those atoms.", "Electrons between the atoms, as in an electride, count as an atom's unless the density has a maximum there.", "The values leave out spin–orbit coupling."], "values": {"mean_charges_e": {"Sr": 1.46, "Pt": -1.11, "Ag": -0.18, "Sb": 0.15}, "charges_of_unlike_sites_e": {"Pt1": -0.97, "Pt2": -1.18, "Sb1": 0.36, "Sb2": 0.36, "Sb3": -0.06}, "mean_basin_volumes_Å3": {"Sr": 19.6, "Pt": 26.6, "Ag": 21.0, "Sb": 24.8}}, "structure": {"cell": {"a": 4.691, "c": 10.862}, "sites": [["Sr", "2g", 0, 0.5, 0.2438], ["Pt", "1a", 0, 0, 0], ["Pt", "2g", 0, 0.5, 0.621], ["Ag", "1b", 0.5, 0.5, 0], ["Sb", "1c", 0.5, 0.5, 0.5], ["Sb", "1d", 0, 0, 0.5], ["Sb", "2g", 0, 0.5, 0.8641]], "relaxed_in": "r²SCAN", "starting_structure": "a calculated one from the Alexandria database"}, "ground_state": {"method": "r²SCAN", "program": "our DFT code", "energy_above_hull_meV_per_atom": 34, "magnetic_order": "none"}, "run_times": {"this_property": ["Our DFT code, r²SCAN single point with Bader charges (10 atoms, 384 k-points): 43 s on 4 vCPUs (AMD EPYC)."]}}